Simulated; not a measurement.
{"formula": "SeS2", "space_group": "P1", "property": "Pockels effect", "method": {"name": "r²SCAN perturbation theory for χ⁽²⁾, the Raman tensors and the Born charges, and r²SCAN+rVV10 finite displacements for the vibrations at Γ, in a clamped cell at 0 K and at low optical frequency", "program": "The DFT code, with our own scripts for combining those by Veithen, Gonze and Ghosez's formula", "known_error": "In our tests on ten bulk crystals with gaps over 1.5 eV in r²SCAN, a main entry was typically 16% from the measured one and 0.6 to 1.3 times it, but three or four times off against films of AlN and GaN, and other entries were rougher."}, "notes": ["r is in Voigt's notation, with x along a and y in the plane of a and b. Symmetry gives the entries that aren't listed, and all change sign in the inverted crystal.", "Each largest value is over all polarisations of the light and directions of the field. The field's sense, which isn't given, is the one that makes r positive, and its parts' signs follow that.", "A field E changes the refractive index n by −n³rE/2.", "The electrons' and the ions' parts are given for the six largest entries only.", "The remaining notes are on the crystal's structure and ground state.", "The gap in r²SCAN+rVV10 is typically 20 to 30% too narrow, by our tests."], "structure": {"cell": {"a": 4.532, "b": 6.285, "c": 6.257, "alpha": 78.89, "beta": 88.56, "gamma": 69.65}, "sites": [["Se", "1a", 0, 0, 0], ["Se", "1a", 0.0176, 0.0066, 0.3744], ["S", "1a", 0.1636, 0.3077, 0.3815], ["S", "1a", 0.5703, 0.2996, 0.8747], ["S", "1a", 0.7155, 0.5695, 0.7451], ["S", "1a", 0.752, 0.5701, 0.4123]], "relaxed_in": "r²SCAN+rVV10", "starting_structure": "a calculated one from the Alexandria database"}, "values": {"largest_r_pm_per_V": 7.69, "largest_n3r_pm_per_V": 86.1, "largest_n3r_over_the_permittivity_along_the_field_pm_per_V": 15.6, "of_the_largest_r": {"light_polarised": "at θ = 79° from z and φ = −130° from x", "field": "at θ = 81° from z and φ = −115° from x", "electrons_part_pm_per_V": 4.05, "ions_part_pm_per_V": 3.64, "clamped_permittivity_along_the_field": 5.66, "vibrations_that_give_most": [{"frequency_cm-1": 98, "part_pm_per_V": 1.21, "kinetic_energy": "88% on S and 12% on Se"}, {"frequency_cm-1": 207, "part_pm_per_V": 1.1, "kinetic_energy": "80% on S and 20% on Se"}, {"frequency_cm-1": 80, "part_pm_per_V": 0.7, "kinetic_energy": "57% on S and 43% on Se"}]}, "of_the_largest_n3r_over_the_permittivity": {"light_polarised": "at θ = 77° from z and φ = −122° from x", "field": "at θ = 83° from z and φ = −132° from x", "refractive_index": 2.257, "r_pm_per_V": 7.24, "electrons_part_pm_per_V": 3.95, "ions_part_pm_per_V": 3.29, "clamped_permittivity_along_the_field": 5.32, "vibrations_that_give_most": [{"frequency_cm-1": 207, "part_pm_per_V": 0.99, "kinetic_energy": "80% on S and 20% on Se"}, {"frequency_cm-1": 98, "part_pm_per_V": 0.84, "kinetic_energy": "88% on S and 12% on Se"}]}, "r_pm_per_V": {"r62": 4.8, "r21": 2.81, "r22": 2.41, "r52": -2.01, "r63": -1.64, "r41": -1.23, "r11": 0.97, "r12": 0.96, "r61": 0.93, "r32": -0.77, "r43": -0.63, "r53": -0.63, "r33": 0.6, "r31": -0.58, "r42": -0.48, "r13": 0.11, "r23": -0.05, "r51": -0.05}, "electrons_parts_pm_per_V": {"r62": 2.36, "r21": 1.9, "r22": 1.12, "r52": -1.39, "r63": -1.56, "r41": -1.12}, "ions_parts_pm_per_V": {"r62": 2.43, "r21": 0.91, "r22": 1.29, "r52": -0.62, "r63": -0.08, "r41": -0.11}, "refractive_indices_for_light_polarised": {"at θ = 88° from z and φ = 174° from x": 2.053, "at θ = 88° from z and φ = −96° from x": 2.307, "at θ = 3° from z and φ = 40° from x": 2.448}}, "ground_state": {"method": "r²SCAN+rVV10", "program": "dft", "energy_above_hull_meV_per_atom": 45, "magnetic_order": "none"}, "notes_on_the_results": {"notes": ["The electrons' response keeps r²SCAN's own gap, which is about 1.8 eV on its k-mesh, though a mesh can miss the band edges. The cell is clamped, as above its acoustic resonances, so the part that a piezoelectric strain adds is left out.", "The product n³r is largest for about the same light and field as r."]}, "run_times": {"this_property": ["r²SCAN DFPT Raman tensors and χ⁽²⁾ with their ground state (6 atoms, 80 k-points, 175-point k-mesh for the density and further k-points of its own for the field's response): 60 s on 16 vCPUs (AMD EPYC).", "r²SCAN+rVV10 finite-difference Γ-point phonons with their ground state (6 atoms, 96 k-points): 47 s on 16 vCPUs (AMD EPYC).", "r²SCAN DFPT permittivity and Born charges with their ground state (6 atoms, 96 k-points, further k-points of its own for the field's response): 19 s on 16 vCPUs (AMD EPYC).", "Together these used 34 vCPU-minutes."]}}